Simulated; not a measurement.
{"formula": "Cu4Sn2S5", "space_group": "R-3m", "property": "Bader charges", "method": {"name": "r²SCAN, with Bader's analysis of the density", "program": "our DFT code", "known_error": "In our tests on over 100 crystals, our DFT code's and VASP's mean charges of an element differed by 0.01 e in the median, and by about 0.3 e at most, in perchlorates, where our DFT code's match a calculation with all the electrons."}, "notes": ["Sites are numbered by element in the order of the structure's list, and are given only where an element's atoms differ by 0.05 e or more.", "A Bader charge is not an oxidation state: in a salt it's usually smaller, and in an alloy it also counts how the atoms share the space.", "Our own script averages the atoms' charges, and gives any maximum of the density on a bond between two like atoms of a non-metal or metalloid to those atoms.", "Electrons between the atoms, as in an electride, count as an atom's unless the density has a maximum there.", "The values leave out spin–orbit coupling."], "values": {"mean_charges_e": {"Cu": 0.59, "Sn": 1.08, "S": -0.91}, "charges_of_unlike_sites_e": {"S1": -1.05, "S2": -0.79, "S3": -0.96}, "mean_basin_volumes_Å3": {"Cu": 13.2, "Sn": 20.3, "S": 22.8}}, "structure": {"cell": {"a": 3.822, "c": 49.237}, "sites": [["Cu", "6c", 0, 0, 0.0903], ["Cu", "6c", 0, 0, 0.1856], ["Sn", "6c", 0, 0, 0.37], ["S", "3a", 0, 0, 0], ["S", "6c", 0, 0, 0.1359], ["S", "6c", 0, 0, 0.26]], "relaxed_in": "r²SCAN", "starting_structure": "a calculated one from the Alexandria database"}, "ground_state": {"method": "r²SCAN", "program": "our DFT code", "energy_above_hull_meV_per_atom": 119, "magnetic_order": "none"}, "run_times": {"this_property": ["Our DFT code, r²SCAN single point with Bader charges (11 atoms, 484 k-points): 20 s on 4 vCPUs (AMD EPYC)."]}}